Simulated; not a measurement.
{"material": "amorphous Ge₃₈Sb₁₃Te₃₀S₁₉", "family": "selector and phase-change alloys", "design": {"base": "Ge", "second": "Te", "second_percent": 30, "third": "Sb", "third_percent": 13, "fourth": "S", "fourth_percent": 19}, "nominal_atomic_percent": {"Ge": 38.0, "S": 19.0, "Sb": 13.0, "Te": 30.0}, "method": "One cell of this glass, which learned potentials quenched from the melt and DFT then relaxed. One cell's values scatter about the glass's. The melts were cooled under a load, which was chosen to bring six trial glasses near their measured densities. So fast a quench leaves more disorder than a real glass has, and the composition may really crystallise or unmix. VASP then calculated the cells in r²SCAN+rVV10 at one k-point, without spin. A cell counts as relaxed if no force is over 0.15 eV/Å. A learned potential proposes how the ions follow a strain or a field, and directions in which it slides are pinned. That can leave one cell's modulus a fifth too high. The moduli are Voigt's averages, an upper bound. Neighbours are counted within 0.4 Å of the sum of their covalent radii but not across four-membered rings, and their means are over the atoms. The mean bond length averages each kind of bond's median. The formation energy is from the elements' crystals and molecules, whose runs had their own cutoff and k-meshes, with no correction. The electrons' responses are plain r²SCAN's. The spectrum is of independent electrons on a finer mesh, with the empty bands raised by HSE06's shift. Tauc's line is fitted where α is 100,000 to 400,000 per cm. The index is at 1550 nm, from that spectrum alone. The index leaves out the defects' absorption, below the Tauc gap or under 0.25 eV in r²SCAN. A nearly gapless cell's index can be a fifth from the others'.", "check_against_measurements": {"summary": "Against measurements on chalcogenide films and glasses, this method's mean error, and its root-mean-square error in a change, were: density 3% low and 4% (32 cases, and 1 with no value); Young's modulus 14% low and 20% (32 cases); index 7% high and 11% (18 cases); dielectric constant κ 4% high and 24% (8 cases, and 2 with no value); Tauc gap 22% low and 29% (27 cases). Over amorphous materials of all sorts, they were 1% high and 2% for 50 bond lengths, and 1% high and 13% for 53 coordination numbers. Between like materials the Tauc gap did no better than predicting no change. There were too few cases to judge dielectric constant κ. No formation energy or thermal conductivity was compared.", "properties": {"density": {"bar": "met", "least_change_taken_as_resolved": "10%"}, "Young's modulus": {"bar": "missed, with an error in a change of 20%, against a bar of 13% and 44% for predicting no change", "least_change_taken_as_resolved": "22%"}, "refractive index": {"bar": "missed, with an error in a change of 11%, against a bar of 3.5% and 22% for predicting no change", "least_change_taken_as_resolved": "13%"}, "mean bond length": {"bar": "missed, with an error in a change of 2.7% among films, against a bar of 2% and 22% for predicting no change", "least_change_taken_as_resolved": "4%"}, "mean coordination number": {"bar": "missed, with an error in a change of 13% (15% among films), against a bar of 10% and 69% for predicting no change", "least_change_taken_as_resolved": "17%"}}, "failed": {"Tauc gap, between like materials": "an error in a change of 29%, against a bar of 9% and 24% for predicting no change"}}, "atoms_in_the_cell": {"Ge": 39, "S": 19, "Sb": 14, "Te": 31}, "density_g_per_cm3": 5.185, "youngs_modulus_gpa": 32.482, "mean_coordination": 2.951, "mean_bond_length_angstrom": 2.633, "formation_energy_ev_per_atom": -0.021, "bulk_modulus_gpa": 23.12, "shear_modulus_gpa": 12.83, "failures": [], "structure_from_the_learned_potential": {"cubic_cell_side_angstrom": 14.197, "positions_angstrom": {"Ge": [[6.631, 11.736, 1.862], [1.344, 3.311, 13.176], [13.228, 9.903, 4.138], [1.998, 13.809, 13.864], [0.132, 8.863, 12.025], [5.308, 4.626, 6.289], [2.27, 10.492, 2.551], [4.219, 12.515, 13.321], [0.504, 6.312, 2.401], [7.853, 3.843, 5.977], [6.762, 5.52, 2.72], [9.67, 12.377, 0.517], [11.897, 13.527, 12.273], [6.902, 2.297, 11.441], [1.335, 11.122, 6.952], [7.546, 1.066, 1.777], [11.531, 13.386, 7.117], [10.591, 10.912, 10.669], [11.96, 5.348, 8.111], [8.131, 8.118, 5.843], [4.253, 5.089, 2.395], [1.592, 0.427, 9.867], [12.905, 10.996, 9.585], [0.534, 12.46, 10.476], [7.493, 13.767, 5.679], [8.87, 12.881, 9.524], [3.073, 4.142, 9.701], [3.923, 0.038, 2.603], [9.394, 3.93, 0.188], [10.475, 6.162, 3.207], [5.239, 8.923, 3.799], [6.444, 12.245, 12.065], [12.798, 6.06, 4.121], [8.772, 4.441, 3.766], [9.144, 3.516, 11.043], [8.746, 9.227, 2.145], [10.572, 3.4, 8.977], [12.276, 1.724, 9.726], [5.295, 12.34, 5.618]], "S": [[1.942, 12.811, 1.795], [11.402, 11.081, 1.485], [13.822, 1.614, 1.181], [6.408, 6.911, 4.598], [1.422, 1.646, 4.533], [3.505, 6.921, 1.345], [10.605, 3.049, 12.729], [11.128, 0.075, 0.284], [11.205, 13.843, 9.428], [5.294, 13.899, 0.652], [13.176, 1.237, 11.731], [7.272, 10.165, 3.703], [4.766, 12.105, 3.399], [9.781, 8.158, 4.046], [8.525, 13.119, 2.54], [0.771, 11.309, 4.555], [13.124, 11.39, 7.352], [14.07, 9.038, 9.728], [2.089, 5.413, 12.348]], "Sb": [[1.332, 3.342, 6.352], [6.463, 8.755, 10.825], [2.144, 8.61, 6.153], [5.556, 6.666, 8.116], [3.713, 8.719, 11.938], [10.912, 11.351, 3.942], [3.871, 13.644, 8.884], [13.086, 13.418, 1.663], [4.334, 6.225, 13.262], [9.54, 1.909, 6.959], [11.132, 7.106, 10.484], [13.749, 6.119, 11.852], [10.258, 6.458, 0.524], [0.745, 3.109, 2.703]], "Te": [[2.923, 13.391, 6.239], [4.952, 9.795, 6.419], [7.296, 0.737, 8.225], [2.711, 11.194, 9.749], [13.169, 7.966, 5.939], [3.204, 2.962, 1.115], [3.068, 1.982, 11.475], [8.237, 14.159, 12.229], [10.053, 9.103, 8.726], [0.142, 12.003, 13.019], [12.04, 13.941, 4.213], [8.73, 6.104, 11.483], [3.971, 2.602, 7.519], [8.798, 5.944, 7.33], [6.177, 1.561, 4.109], [14.181, 1.1, 7.858], [7.267, 7.275, 0.867], [6.334, 11.335, 9.575], [3.118, 5.387, 4.734], [7.89, 10.188, 12.866], [14.077, 4.377, 9.585], [4.157, 10.097, 0.175], [9.415, 11.667, 6.957], [13.077, 5.275, 0.461], [14.123, 8.965, 1.818], [2.684, 7.088, 8.454], [5.575, 5.009, 10.373], [6.844, 3.511, 13.911], [11.596, 9.117, 12.56], [12.437, 3.945, 5.67], [9.945, 2.547, 2.398]]}}, "structure_relaxed_by_dft": {"cubic_cell_side_angstrom": 14.285, "positions_angstrom": {"Ge": [[6.704, 11.85, 1.822], [1.409, 3.585, 13.234], [13.398, 9.856, 4.284], [1.944, 13.971, 14.169], [0.025, 8.706, 11.697], [5.29, 4.669, 6.353], [2.269, 10.413, 2.658], [4.219, 12.633, 13.351], [0.502, 6.239, 2.707], [7.826, 3.99, 6.005], [6.862, 5.616, 2.668], [9.729, 12.416, 0.603], [11.972, 13.473, 12.409], [7.002, 2.288, 11.702], [1.383, 10.995, 7.134], [7.614, 1.066, 1.712], [11.319, 13.614, 7.126], [10.708, 11.292, 10.708], [11.988, 5.364, 8.171], [8.26, 8.247, 5.787], [4.341, 5.139, 2.318], [1.546, 0.401, 9.915], [12.904, 11.202, 9.454], [0.488, 12.531, 10.553], [7.472, 14.13, 5.719], [8.683, 13.102, 9.509], [3.031, 4.141, 9.843], [3.95, 14.261, 2.622], [9.588, 3.975, 0.27], [10.613, 6.194, 3.314], [5.468, 8.959, 3.648], [6.501, 12.271, 12.216], [12.868, 6.098, 4.379], [8.82, 4.505, 3.786], [9.212, 3.561, 11.206], [8.915, 9.28, 2.035], [10.578, 3.439, 9.076], [12.291, 1.746, 9.742], [5.461, 12.395, 5.662]], "S": [[1.921, 12.747, 1.924], [11.43, 11.119, 1.69], [0.016, 1.28, 0.992], [6.521, 6.966, 4.572], [1.452, 1.537, 4.58], [3.465, 6.896, 1.212], [10.716, 3.062, 12.852], [11.26, 14.258, 0.308], [11.034, 14.089, 9.402], [5.313, 13.979, 0.679], [13.128, 1.129, 11.733], [7.463, 10.257, 3.602], [4.899, 12.179, 3.442], [9.94, 8.26, 3.973], [8.584, 13.235, 2.567], [0.88, 11.21, 4.636], [12.953, 11.916, 7.317], [13.921, 9.175, 9.395], [2.197, 5.553, 12.269]], "Sb": [[1.34, 3.326, 6.288], [6.687, 8.779, 10.829], [2.592, 8.701, 6.191], [5.518, 6.694, 8.243], [3.945, 8.748, 12.013], [11.137, 11.417, 4.142], [3.85, 13.631, 9.015], [13.227, 13.299, 1.69], [4.399, 6.175, 13.271], [9.37, 2.023, 7.04], [10.928, 7.417, 10.383], [13.126, 6.163, 11.798], [10.654, 6.429, 0.652], [0.893, 2.92, 2.617]], "Te": [[2.982, 13.155, 6.367], [5.316, 9.744, 6.361], [7.119, 0.901, 8.35], [2.704, 11.221, 9.99], [13.292, 8.026, 6.178], [3.398, 3.005, 0.974], [2.993, 1.905, 11.577], [8.331, 14.216, 12.369], [9.846, 9.563, 8.573], [0.139, 12.166, 13.139], [12.313, 14.013, 4.239], [8.752, 6.164, 11.701], [3.906, 2.664, 7.522], [8.819, 6.078, 7.368], [6.195, 1.671, 4.054], [14.267, 1.138, 7.907], [7.341, 7.387, 0.837], [6.306, 11.426, 9.685], [3.204, 5.357, 4.677], [8.023, 10.17, 12.929], [14.024, 4.43, 9.779], [4.23, 10.157, 0.147], [9.126, 11.912, 6.947], [13.264, 5.048, 0.819], [14.205, 8.839, 1.925], [2.673, 7.101, 8.525], [5.635, 4.775, 10.28], [7.023, 3.629, 14.097], [11.637, 9.316, 12.439], [12.383, 3.916, 5.816], [9.987, 2.518, 2.495]]}}, "run_times": ["melt and quench on a learned NEP in LAMMPS, and an anneal on PET-MAD-S 1.6, 6 runs (97 to 103 atoms): 820 to 888 s each on 4 vCPUs (AMD EPYC, Intel Xeon).", "r²SCAN+rVV10 relaxation in VASP, 6 runs (97 to 103 atoms): 707 to 1,426 s each on 16 vCPUs (AMD EPYC, Intel Xeon).", "r²SCAN response to a field in VASP, 4 runs (97 to 103 atoms): 2,239 to 7,007 s each on 16 vCPUs (AMD EPYC).", "r²SCAN+rVV10 force constants in VASP, 2 runs (97 atoms): 587 to 720 s each on 16 vCPUs (AMD EPYC).", "r²SCAN+rVV10 elastic constants in VASP, 6 runs (97 to 103 atoms): 463 to 1,337 s each on 16 vCPUs (AMD EPYC, Intel Xeon).", "HSE06 levels in VASP, 4 runs (97 to 103 atoms): 128 to 385 s each on 16 vCPUs (AMD EPYC, Intel Xeon).", "r²SCAN optical spectrum in VASP, 4 runs (97 to 103 atoms): 417 to 597 s each on 16 vCPUs (AMD EPYC, Intel Xeon)."]}